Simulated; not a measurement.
{"formula": "IrSi3As2", "space_group": "P1", "property": "Mössbauer parameters", "of": {"nucleus": "193Ir"}, "method": {"name": "r²SCAN", "program": "dft", "known_error": "These runs use's own PAW data, which differ from the ground state's."}, "notes": ["Spin–orbit coupling is left out, which can move the gradients at and beside Ir. In our tests it moved some heavy elements' by next to nothing, and Bi's in Bi₂Se₃ by over half."], "structure": {"cell": {"a": 5.238, "b": 5.674, "c": 7.8, "alpha": 95.21, "beta": 93.18, "gamma": 109.23}, "sites": [["Ir", "1a", 0, 0, 0], ["Ir", "1a", 0.1196, 0.2443, 0.3828], ["Si", "1a", 0.1813, 0.7379, 0.8231], ["Si", "1a", 0.3413, 0.0176, 0.2135], ["Si", "1a", 0.4602, 0.2862, 0.6214], ["Si", "1a", 0.7108, 0.6155, 0.0764], ["Si", "1a", 0.7798, 0.2522, 0.1608], ["Si", "1a", 0.8189, 0.8866, 0.481], ["As", "1a", 0.3138, 0.3953, 0.891], ["As", "1a", 0.428, 0.6596, 0.2976], ["As", "1a", 0.6249, 0.975, 0.7415], ["As", "1a", 0.9145, 0.5299, 0.5617]], "relaxed_in": "r²SCAN", "starting_structure": "a calculated one from the Alexandria database"}, "values": {"sites": {"Ir1": {"isomer_shift_mm_per_s": 0.03, "quadrupole_splitting_mm_per_s": 3.93, "Vzz_1e21_V_per_m2": 25.4, "asymmetry": 0.14, "Vzz_axis": "at 25° to its shortest bond (to Si)"}, "Ir2": {"isomer_shift_mm_per_s": 0.03, "quadrupole_splitting_mm_per_s": 3.24, "Vzz_1e21_V_per_m2": 20.3, "asymmetry": 0.46, "Vzz_axis": "at 89° to its shortest bond (to Si)"}}, "mean_isomer_shift_mm_per_s": 0.03}, "ground_state": {"method": "r²SCAN", "program": "dft", "energy_above_hull_meV_per_atom": 75, "magnetic_order": "none"}, "notes_on_the_results": {"notes": ["The parameters are for atoms at rest. Velocities are for the γ ray of 73 keV. The splitting has the sign of eQVzz, for the ground level's tabulated quadrupole moment Q of +751 mb (Stone, IAEA, INDC(NDS)-0833, 2021). A site's number counts its element's sites in the structure's order.", "By Löwdin's projections in the DFT code, Ir1's d orbitals hold 8.09 electrons, and dxy + dx²−y² − (dxz + dyz)/2 − dz² is +0.04, with z along the axis of Vzz; Ir2's d orbitals hold 8.08 electrons, and dxy + dx²−y² − (dxz + dyz)/2 − dz² is +0.04, with z along the axis of Vzz. These counts move charge from anions to cations, so they compare only between sites with like neighbours, and to about 0.03 electron. A positive imbalance makes Vzz more positive, but uneven p orbitals, which aren't counted, often outweigh it.", "The isomer shift is against Ir metal, from the density at the nucleus by a straight line that is fitted to the measured shifts of 7 sites. So few sites make the known error itself unsure, and five of them are complex ions, which we calculated in salts of our own choice.", "The remaining notes are on the crystal's structure and ground state.", "At its size, the gap in r²SCAN is typically 20 to 40% too narrow, by our tests, and can be under half the real one."]}, "run_times": {"this_property": ["r²SCAN single point with electric field gradients (12 atoms, 196 k-points): 78 s on 4 vCPUs (Intel Xeon).", "r²SCAN single point (12 atoms, 196 k-points): 20 s on 16 vCPUs (AMD EPYC).", "Together these used 11 vCPU-minutes."]}}